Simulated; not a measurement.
{"step": "CCHCH(O)CCC* → CCCCHO* + CHC*", "face": "Mo(110)", "about": "Part of a network of reactions for the thermal atomic layer deposition of Mo on itself. The slab was cut from the crystal at rev-vdW-DF2's lattice (a = 3.149 Å), and is 6.7 Å thick, with its lowest 50% of atoms held. In rev-vdW-DF2's tests of this slab with Cl, CO and an adatom, a finer k-mesh than the energies' moved an energy of adsorption by up to 0.03 eV (1.5%), a wider cell (where the site was the same) by 0.02 eV (0.8%), and more held layers by 0.02 eV (0.9%), where the percentages are of those energies' mean size. ", "method": "Plane-wave PAW DFT in our DFT code. rev-vdW-DF2 made the structures and vibrations, from starts that learned potentials proposed, and r²SCAN+rVV10, optB88-vdW and RPBE are single points on those structures. optB88-vdW is close kin to rev-vdW-DF2, so their agreement shows little, and RPBE has no dispersion, so it binds large fragments too weakly. A star marks what is adsorbed. Each fragment is alone in its cell on a clean face, where a film that grows is crowded and rough. Energies are electronic, with no zero-point energy unless they say so. The slab is Mo64, with its lowest 32 atoms held, in a cell of 1.12 nm² by 22.5 Å, with a dipole correction. Its k-mesh is 2×2 shifted for structures and 3×3 for energies, which are extrapolated from a Gaussian smearing of 0.2 eV. Each energy had a search for lower electronic states. rev-vdW-DF2's also tested for a magnet, and the other methods have spin only where it found one. Wavenumbers are with the slab held still, so by the reduced mass the stretch of a bond to one of its atoms is too low, by up to about half where that atom is much the lighter. Reactants and products are each at their lowest found, and apart, from runs that aren't among those timed here. Atoms count as bonded within 1.22 times the sum of their covalent radii plus 0.1 Å, and hollows of different stacking aren't told apart.", "search": "The learned potential PET-MAD began 18 scans and 40 guesses with the bonds half made, and refined the lowest, which it also tried at 24 other places. Another learned potential climbed from 32 copies of the lowest tops. DFT tried 1 of the lowest paths, and a lower one may exist. Moves between sites and conformers are taken to be faster than the step. One calculator jumped between all these structures, which is the likely cause of any warning on its trajectory's energy.", "known_errors": ["Against 15 barriers of small molecules on Ru, Rh, Ir and NiAl, derived from measurements (three are those of functionals that match molecular beams, one of them RPBE), the mean absolute error was 0.41 eV (46% of the mean size) in rev-vdW-DF2, 0.50 (55%) in r²SCAN+rVV10, 0.35 (39%) in optB88-vdW and 0.16 (18%) in RPBE. On average rev-vdW-DF2 put the 7 from the gas 0.56 eV (77%) too low, the 5 splittings on the surface 0.29 eV (31%) too low and the 3 recombinations 0.28 eV (22%) too high. In rev-vdW-DF2, 29 differences between them of over 0.2 eV (0.87 on average) were 58% off, and 86% had the right sign. So rev-vdW-DF2 missed our pass mark (0.2 eV and 25%, with differences under 50% off and 85% right in sign). RPBE met it. Trends between faces are barely tested. No measured case had a halogen, a precursor or a large ligand, or was on Mo or a silicide.", "A random 162 steps were searched again on PET-MAD alone, about three times as hard and from another seed. In rev-vdW-DF2 its top was over 0.1 eV lower (about 14% of a typical barrier) in 24, and that much higher in 11. Only 10 of the lower ones were converged saddles that lead to the products, and those were at most 0.5 eV lower.", "As a test of the program alone, VASP made r²SCAN+rVV10 single points on the same structures for 1099 steps of smaller fragments without spin. Its barriers differed from our DFT code's by a mean 0.004 eV (0.6% of their mean size), and by at most 0.03."], "outcome": "The top is a saddle that was converged on DFT's forces, with a negative curvature along its mode. DFT relaxations from its two sides gave the structures before and after it. Those could stop at 0.05 eV/Å, so either may be a shelf and no true minimum.", "top_above_the_reactants_eV": {"rev-vdW-DF2": 0.41, "r²SCAN+rVV10": 0.36, "optB88-vdW": 0.41, "RPBE": 0.4, "range": "0.05 eV, 13% of their mean size (0.05 eV without RPBE)"}, "reaction_energy_eV": {"rev-vdW-DF2": -1.0, "r²SCAN+rVV10": -1.13, "optB88-vdW": -1.01, "RPBE": -1.08, "range": "0.13 eV, 12% of their mean size (0.13 eV without RPBE)", "signs": "agree"}, "rates": {"about": "By transition-state theory, at kT/h over the highest in free energy of the top and the two sides, with no tunnelling, diffusion or count of equivalent paths. Where two fragments meet, a constant is per site, and is to be multiplied by both coverages. The adsorbate's atoms vibrate harmonically on a rigid slab, with imaginary modes and those under 50 cm⁻¹ raised to that, which understates the entropy of what is loosely bound.", "°C": [200, 300, 400], "forward": {"rev-vdW-DF2_zero_point_change_to_the_top_eV": -0.06, "rev-vdW-DF2_prefactor_over_the_top_at_300_°C_per_s": "9.7e+12", "log10_rate_constant_per_s": {"rev-vdW-DF2": [9.2, 9.9, 10.4], "r²SCAN+rVV10": [9.7, 10.3, 10.8], "optB88-vdW": [9.2, 9.9, 10.4], "RPBE": [9.3, 10.0, 10.5], "range": [0.5, 0.4, 0.4], "range_without_RPBE": [0.5, 0.4, 0.4]}}, "backward": {"rev-vdW-DF2_zero_point_change_to_the_top_eV": 0.0, "rev-vdW-DF2_prefactor_over_the_top_at_300_°C_per_s": "5.1e+12", "log10_rate_constant_per_s": {"rev-vdW-DF2": [-2.2, 0.4, 2.2], "r²SCAN+rVV10": [-3.1, -0.3, 1.6], "optB88-vdW": [-2.4, 0.2, 2.1], "RPBE": [-3.0, -0.3, 1.7], "range": [0.9, 0.7, 0.6], "range_without_RPBE": [0.9, 0.7, 0.6]}}}, "in_rev-vdW-DF2": {"apart": {"CCHCH(O)CCC*": "C to 3 Mo (×3); O to 2 Mo; C to 1 Mo; C to 4 Mo", "CHC*": "C to 3 Mo (×2)", "CCCCHO*": "C to 3 Mo (×2); C to 2 Mo (×2); O to 2 Mo"}, "along_the_path": {"before": {"eV_against_the_top_on_the_structures_mesh": -0.2, "parting_C4–C7_Å": 1.6, "bonded": "C to 3 Mo (×4); O to 2 Mo; C to 2 Mo"}, "top": {"eV_against_the_top_on_the_structures_mesh": 0.0, "parting_C4–C7_Å": 1.96, "bonded": "C to 3 Mo (×4); C to 1 Mo; O to 2 Mo; C to 2 Mo"}, "after": {"eV_against_the_top_on_the_structures_mesh": -0.2, "parting_C4–C7_Å": 2.5, "bonded": "C to 3 Mo (×3); C to 2 Mo (×2); C to 1 Mo; O to 2 Mo"}}, "at_the_top": {"bonds_to_the_slab_Å": {"C1–Mo(s)": [2.01, 2.19, 2.28], "C2–Mo(s)": [2.27, 2.32, 2.33], "C3–Mo(s)": [2.18, 2.19, 2.65], "C4–Mo(s)": [2.53], "O6–Mo(s)": [2.12, 2.21], "C7–Mo(s)": [2.3, 2.31], "C9–Mo(s)": [2.03, 2.17, 2.23]}, "own_bonds_Å": {"C1–C2": 1.37, "C2–C3": 1.42, "C3–C4": 1.44, "C4–H5": 1.1, "C4–O6": 1.39, "C7–H8": 1.1, "C7–C9": 1.41}, "bader_charge_e": -3.26, "bader_charges_e": {"C1": -0.7, "C2": -0.45, "C3": -0.48, "C4": 0.52, "H5": 0.08, "O6": -1.09, "C7": -0.39, "H8": 0.05, "C9": -0.8}, "work_function_eV": {"clean": 4.84, "with_it": 4.61}, "d_band_centre_of_the_bonded_atoms_when_clean_eV": -0.21, "largest_move_of_a_slab_atom_Å": 0.2, "wavenumbers_cm-1": "266i 208 252 301 318 352 375 389 406 418 462 501 510 538 549 587 815 893 968 1042 1072 1181 1213 1278 1435 2955 2968", "structure_Å": "C1 0.00 0.00 1.39; C2 1.02 -0.88 1.65; C3 1.10 -2.29 1.69; C4 2.15 -3.11 2.25; H5 2.35 -3.04 3.33; O6 2.12 -4.41 1.77; C7 3.96 -2.45 1.85; H8 4.16 -1.89 2.78; C9 4.80 -3.47 1.36; Mo(s) -0.34 -1.85 0.11; Mo(s) -1.28 0.83 0.08; Mo(s) 1.57 0.73 0.06; Mo(s) 2.57 -1.74 0.16; Mo(s) 0.64 -4.37 0.12; Mo(s) 3.36 -4.55 0.06; Mo(s) 5.21 -1.81 0.02; Mo(s) 6.10 -4.42 0.13"}}, "run_times": ["a search for a fragment's poses with the learned potential PET-MAD (73 atoms): 370 s on 16 vCPUs (AMD EPYC).", "a search for a step's saddles with the learned potential PET-MAD (73 atoms): 398 s on 16 vCPUs (AMD EPYC).", "rev-vdW-DF2 search for a saddle and its ends in our DFT code, with the learned potential PET-MAD choosing the steps (73 atoms): 250 s on 16 vCPUs (AMD EPYC).", "rev-vdW-DF2 relaxation of a slab in our DFT code (64 atoms): 29 s on 16 vCPUs (AMD EPYC).", "rev-vdW-DF2 single point on a slab in our DFT code, with a search for lower electronic states, 3 runs (64 to 73 atoms): 19 to 261 s each on 16 vCPUs (AMD EPYC).", "r²SCAN+rVV10 single point on a slab in our DFT code, with a search for lower electronic states, 2 runs (64 to 73 atoms): 123 to 143 s each on 16 vCPUs (AMD EPYC).", "optB88-vdW single point on a slab in our DFT code, with a search for lower electronic states, 2 runs (64 to 73 atoms): 37 to 77 s each on 16 vCPUs (AMD EPYC).", "RPBE single point on a slab in our DFT code, with a search for lower electronic states, 2 runs (64 to 73 atoms): 32 to 37 s each on 16 vCPUs (AMD EPYC).", "searches for saddles and their ends with a learned potential, and not DFT (73 atoms): 13 s on one shared H100.", "rev-vdW-DF2 force constants of an adsorbate by finite differences in our DFT code, 2 runs (73 atoms): 299 to 391 s each on 16 vCPUs (AMD EPYC)."]}